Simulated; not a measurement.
{"formula": "SrIrSbO6", "space_group": "P-31c", "property": "electric field gradients and quadrupole couplings", "method": {"name": "r²SCAN", "program": "dft", "known_error": "These runs use the DFT code's usual PAW data, as the ground state did."}, "notes": ["The gradients are for atoms at rest. Vzz is the tensor's principal value of largest size. A coupling is the size of eQVzz/h, for the isotope's tabulated quadrupole moment Q (Stone, IAEA, INDC(NDS)-0833, 2021).", "Spin–orbit coupling is left out, which can move the gradients at and beside Ir and Sb. In our tests it moved some heavy elements' by next to nothing, and Bi's in Bi₂Se₃ by over half.", "The gradients are those of the magnetic state, whose order, uneven filling of the orbitals or slight distortion can give a site a gradient or an asymmetry that the structure's symmetry forbids. Where it makes a site's atoms differ, the largest is given. An NQR line leaves out the hyperfine field of that order, which would split it.", "The gradient at Ir depends on how its open d shell is filled, which spin–orbit coupling, left out here, can change. In our tests on four salts of Fe with nearly degenerate d orbitals, the splittings were mostly 1.6 to 3 times too large.", "The remaining notes are on the crystal's structure and ground state.", "With spin–orbit coupling a gap in r²SCAN is usually too narrow, so it needn't be nearer the real one than the gap without.", "The magnetic orders were compared without spin–orbit coupling, which is strong on Ir, and can change which is lowest.", "r²SCAN can choose the wrong magnetic order, or give one to a crystal that really has none."], "caution": "Some of these results are doubtful; see the notes after them.", "values": {"sites": {"Sr": {"Vzz_1e21_V_per_m2": -3.31, "asymmetry": 0.0, "isotope": "87Sr", "quadrupole_coupling_size_MHz": 24.4, "highest_NQR_line_MHz": 4.07}, "Ir": {"Vzz_1e21_V_per_m2": -30.9, "asymmetry": 0.0, "Vzz_axis": "along c", "isotope": "191Ir", "quadrupole_coupling_size_MHz": 610, "highest_NQR_line_MHz": 305}, "Sb": {"Vzz_1e21_V_per_m2": 6.33, "asymmetry": 0.0, "isotope": "121Sb", "quadrupole_coupling_size_MHz": 83.1, "highest_NQR_line_MHz": 24.9}, "O": {"Vzz_1e21_V_per_m2": -7.69, "asymmetry": 1.0, "isotope": "17O", "quadrupole_coupling_size_MHz": 4.76, "highest_NQR_line_MHz": 1.26}}}, "structure": {"cell": {"a": 5.274, "c": 10.719}, "sites": [["Sr", "2b", 0, 0, 0], ["Ir", "2c", "1/3", "2/3", 0.25], ["Sb", "2d", "2/3", "1/3", 0.25], ["O", "12i", 0.0047, 0.3797, 0.148]], "relaxed_in": "r²SCAN", "starting_structure": "a calculated one from the Alexandria database"}, "ground_state": {"method": "r²SCAN", "program": "dft", "energy_above_hull_meV_per_atom": 34, "magnetic_order": "antiferromagnetic", "kind_of_order_is_decided_in_this_method": false}, "notes_on_the_results": {"notes": ["By Löwdin's projections in the DFT code, Ir's d orbitals hold 6.73 electrons, and dxy + dx²−y² − (dxz + dyz)/2 − dz² is −0.40, with z along the axis of Vzz. These counts move charge from anions to cations, so they compare only between sites with like neighbours, and to about 0.03 electron. A positive imbalance makes Vzz more positive, but uneven p orbitals, which aren't counted, often outweigh it.", "The gradient at Ir is less sure than the known error says.", "Where the asymmetry is near 1, Vzz's sign and axis say little.", "The remaining notes are on the crystal's structure and ground state.", "The magnetic order is undecided, since the lowest states are too close to rank with confidence.", "Without a U, the gap in r²SCAN of a compound with moments on an open d shell can be several times too narrow.", "By the formula's charges, its Ir has four 5d electrons, and in an octahedron spin–orbit coupling usually leaves such an ion with no moment (J = 0). So the real crystal may well have no moments on Ir, and no order of them. In our tests K₂OsBr₆ and Ba₂YIrO₆ kept their moments even with the coupling, though both are really non-magnetic (Warzanowski et al., doi:10.1103/PhysRevB.108.125120, 2023; and Hammerath et al., arXiv:1707.06027, 2017)."]}, "run_times": {"this_property": ["r²SCAN single point with electric field gradients (18 atoms, 196 k-points, spin-polarised): 78 s on 4 vCPUs (Intel Xeon).", "r²SCAN single point (18 atoms, 196 k-points, spin-polarised): 32 s on 16 vCPUs (AMD EPYC).", "Together these used 14 vCPU-minutes."]}}